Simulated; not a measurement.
{"formula": "Eu2SnS4", "space_group": "Pbam", "property": "Bader charges", "method": {"name": "r²SCAN+rVV10, with Bader's analysis of the density", "program": "our DFT code", "known_error": "In our tests on over 100 crystals, our DFT code's and VASP's mean charges of an element differed by 0.01 e in the median, and by about 0.3 e at most, in perchlorates, where our DFT code's match a calculation with all the electrons."}, "notes": ["A Bader charge is not an oxidation state: in a salt it's usually smaller, and in an alloy it also counts how the atoms share the space.", "Our own script averages the atoms' charges, and gives any maximum of the density on a bond between two like atoms of a non-metal or metalloid to those atoms.", "Electrons between the atoms, as in an electride, count as an atom's unless the density has a maximum there.", "The values leave out spin–orbit coupling.", "The remaining notes are on the crystal's structure and ground state.", "r²SCAN can make the volume of a compound of divalent Eu 5% too small."], "caution": "The crystal's structure or ground state is in some doubt; see the notes after the results.", "structure": {"cell": {"a": 7.179, "b": 11.465, "c": 4.062}, "sites": [["Eu", "4g", 0.0902, 0.3182, 0], ["Sn", "2b", 0, 0, 0.5], ["S", "4g", 0.233, 0.0536, 0], ["S", "4h", 0.1288, 0.794, 0.5]], "relaxed_in": "r²SCAN+rVV10", "starting_structure": "a measured one from the Crystallography Open Database"}, "values": {"mean_charges_e": {"Eu": 1.58, "Sn": 1.53, "S": -1.17}, "mean_basin_volumes_Å3": {"Eu": 19.4, "Sn": 16.3, "S": 28.0}}, "ground_state": {"method": "r²SCAN+rVV10", "program": "our DFT code", "energy_above_hull_meV_per_atom": 16, "magnetic_order": "antiferromagnetic"}, "notes_on_the_results": {"notes": ["The remaining notes are on the crystal's structure and ground state.", "Its volume ends 10% smaller than in the measured structure from which it began, which is beyond the usual error.", "The crystal's relaxation began in space group Pnma with 28 atoms in the primitive cell, and ended within 0.03 Å of the higher symmetry of space group Pbam.", "Learned potentials relaxed some other structures of this formula and put them higher, and DFT didn't calculate them, so one may still be lower.", "r²SCAN puts europium's filled 4f states too high, which often closes a gap. In that functional the crystal's electrons nearly fill whole bands, so the real one may well be a semiconductor.", "Spin–orbit coupling takes the ground state's density of states at the Fermi level from 0.65 to 1.17 per eV per atom. So large a change may come from a sharp peak, and is then unreliable.", "r²SCAN+rVV10 can choose the wrong magnetic order in a metal."]}, "run_times": {"this_property": ["Our DFT code, r²SCAN+rVV10 single point with Bader charges (28 atoms, 144 k-points, spin-polarised): 4.1 min on 16 vCPUs (AMD EPYC)."]}}